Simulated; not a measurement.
{"step": "Al(CH3CH(CH2)CH3)2(N(CH3)2)* → Al(CH3CH(CH2)CH3)2* + N(CH3)2*", "abbreviations": {"CH3CH(CH2)CH3": "isobutyl, C4H9"}, "face": "Al₃Ti(110)", "about": "Part of a network of reactions for the thermal atomic layer deposition of Al3Ti on itself. The slab was cut from the crystal at rev-vdW-DF2's lattice (a = 3.833, c = 8.610 Å), and is 8.1 Å thick, with its lowest 57% of atoms held and Al outermost. In rev-vdW-DF2 it had the lowest surface energy of 23 endings of 9 low-index faces that aren't polar, each in its smallest cell, at chemical potentials midway between those of the film's equilibria with its two neighbouring solids. In rev-vdW-DF2's tests of this slab with Cl, CO and an adatom, a finer k-mesh than the energies' moved an energy of adsorption by up to 0.03 eV (1.9%), a wider cell (where the site was the same) by 0.007 eV (0.5%), and more held layers by 0.07 eV (4.5%), where the percentages are of those energies' mean size.", "method": "Plane-wave PAW DFT in our DFT code. rev-vdW-DF2 made the structures and vibrations, from starts that learned potentials proposed, and r²SCAN+rVV10, optB88-vdW and RPBE are single points on those structures. optB88-vdW is close kin to rev-vdW-DF2, so their agreement shows little, and RPBE has no dispersion, so it binds large fragments too weakly. A star marks what is adsorbed. Each fragment is alone in its cell on a clean face, where a film that grows is crowded and rough. Energies are electronic, with no zero-point energy unless they say so. The slab is Al88Ti24, with its lowest 64 atoms held, in a cell of 1.87 nm² by 27.5 Å, with a dipole correction. Its k-mesh is 2×2 shifted for structures and 2×2 shifted for energies, which are extrapolated from a Gaussian smearing of 0.2 eV. Each energy had a search for lower electronic states. rev-vdW-DF2's also tested for a magnet, and the other methods have spin only where it found one. Wavenumbers are with the slab held still, so by the reduced mass the stretch of a bond to one of its atoms is too low, by up to about half where that atom is much the lighter. Reactants and products are each at their lowest found, and apart, from runs that aren't among those timed here. Free molecules and solids were relaxed in rev-vdW-DF2 too, in cells and meshes of their own, and each method has one cutoff for them and the slab. Atoms count as bonded within 1.22 times the sum of their covalent radii plus 0.1 Å, and hollows of different stacking aren't told apart.", "search": "The learned potential PET-MAD began 54 scans and 120 guesses with the bonds half made, and refined the lowest, which it also tried at 72 other places. Another learned potential climbed from 32 copies of the lowest tops. DFT tried 3 of the lowest paths, and a lower one may exist. Moves between sites and conformers are taken to be faster than the step. One calculator jumped between all these structures, which is the likely cause of any warning on its trajectory's energy. This is a second and harder search, whose top is given in place of the first one's.", "known_errors": ["Against 15 barriers of small molecules on Ru, Rh, Ir and NiAl, derived from measurements (three are those of functionals that match molecular beams, one of them RPBE), the mean absolute error was 0.41 eV (46% of the mean size) in rev-vdW-DF2, 0.50 (55%) in r²SCAN+rVV10, 0.35 (39%) in optB88-vdW and 0.16 (18%) in RPBE. On average rev-vdW-DF2 put the 7 from the gas 0.56 eV (77%) too low, the 5 splittings on the surface 0.29 eV (31%) too low and the 3 recombinations 0.28 eV (22%) too high. In rev-vdW-DF2, 29 differences between them of over 0.2 eV (0.87 on average) were 58% off, and 86% had the right sign. So rev-vdW-DF2 missed our pass mark (0.2 eV and 25%, with differences under 50% off and 85% right in sign). RPBE met it. Trends between faces are barely tested. No measured case had a halogen, a precursor or a large ligand, or was on Mo or a silicide.", "In all 26 whole reactions that were checked against tabulated enthalpies (of metal halides, carbonyls and RuO₄), all four methods put the way from the gaseous precursor to the film too far uphill, by a mean 1.6 to 1.9 eV a molecule (47% to 57% of the mean size). Their spread doesn't show this error, and how it's shared among the steps is unknown.", "A random 162 steps were searched again on PET-MAD alone, about three times as hard and from another seed. In rev-vdW-DF2 its top was over 0.1 eV lower (about 14% of a typical barrier) in 24, and that much higher in 11. Only 10 of the lower ones were converged saddles that lead to the products, and those were at most 0.5 eV lower.", "As a test of the program alone, VASP made r²SCAN+rVV10 single points on the same structures for 1099 steps of smaller fragments without spin. Its barriers differed from our DFT code's by a mean 0.004 eV (0.6% of their mean size), and by at most 0.03."], "outcome": "The top is a saddle that was converged on DFT's forces, with a negative curvature along its mode. DFT relaxations from its two sides gave the structures before and after it. Those could stop at 0.05 eV/Å, so either may be a shelf and no true minimum.", "reaction_energy_eV": {"rev-vdW-DF2": -0.04, "r²SCAN+rVV10": -0.06, "optB88-vdW": 0.01, "RPBE": -0.27, "range": "0.28 eV, of values near zero (0.07 eV without RPBE)", "signs": "too near zero to tell"}, "in_rev-vdW-DF2": {"apart": {"Al(CH3CH(CH2)CH3)2(N(CH3)2)*": "Al to 1 Al; N to 1 Al", "Al(CH3CH(CH2)CH3)2*": "Al to 4 Al and 1 Ti", "N(CH3)2*": "N to 2 Al"}, "along_the_path": {"before": {"eV_against_the_top_on_the_structures_mesh": -0.74, "parting_Al1–N32_Å": 2.02, "bonded": "Al to 1 Al and 1 Ti; N to 1 Al"}, "top": {"eV_against_the_top_on_the_structures_mesh": 0.0, "parting_Al1–N32_Å": 3.48, "bonded": "Al to 4 Al and 1 Ti; N to 1 Al"}, "after": {"eV_against_the_top_on_the_structures_mesh": -0.61, "parting_Al1–N32_Å": 4.03, "bonded": "Al to 3 Al and 1 Ti; N to 2 Al"}}, "at_the_top": {"bonds_to_the_slab_Å": {"Al1–Al(s)": [2.87, 3.08, 3.09, 3.1], "Al1–Ti(s)": [2.9], "N32–Al(s)": [1.88]}, "own_bonds_Å": {"Al1–C2": 2.03, "C2–C5": 1.54, "C5–C7": 1.53, "C5–C11": 1.53, "Al1–C15": 2.02, "C15–C18": 1.54, "C18–C20": 1.53, "C18–C24": 1.53, "C28–N32": 1.46, "N32–C33": 1.46}, "bader_charge_e": -0.9, "bader_charges_e": {"Al1": 1.42, "C2": -0.66, "C5": 0.07, "C7": 0.02, "C11": 0.02, "C15": -0.67, "C18": 0.08, "C20": 0.03, "C24": 0.02, "C28": 0.33, "N32": -1.37, "C33": 0.33}, "work_function_eV": {"clean": 4.31, "with_it": 4.14}, "d_band_centre_of_the_bonded_atoms_when_clean_eV": 1.23, "largest_move_of_a_slab_atom_Å": 0.26, "wavenumbers_cm-1": "95i 33 40 48 59 66 70 76 88 93 104 135 143 170 177 190 208 233 239 242 248 261 267 283 308 316 339 369 380 411 415 486 564 590 617 671 794 802 890 890 923 930 931 935 939 976 992 1034 1036 1040 1066 1108 1130 1136 1140 1150 1151 1181 1184 1221 1275 1286 1296 1307 1341 1344 1360 1362 1381 1384 1386 1406 1412 1422 1424 1424 1431 1433 1436 1443 1445 1446 1451 1459 2745 2782 2847 2857 2872 2882 2891 2909 2910 2915 2917 2919 2924 2926 2967 2970 2977 2984 2985 2987 2988 2990 2994 3005", "structure_Å": "Al1 0.00 0.00 1.65; C2 -0.39 1.59 2.85; H3 -0.68 1.18 3.84; H4 -1.27 2.16 2.51; C5 0.77 2.59 3.07; H6 1.09 3.00 2.09; C7 0.32 3.79 3.91; H8 -0.53 4.31 3.42; H9 -0.01 3.47 4.91; H10 1.14 4.52 4.04; C11 2.00 1.92 3.69; H12 1.74 1.45 4.65; H13 2.41 1.14 3.04; H14 2.80 2.66 3.87; C15 0.84 -1.50 2.71; H16 1.58 -2.02 2.06; H17 1.44 -1.02 3.50; C18 -0.08 -2.54 3.37; H19 -0.82 -2.91 2.62; C20 -0.86 -1.93 4.53; H21 -1.54 -2.66 4.99; H22 -0.17 -1.56 5.31; H23 -1.47 -1.07 4.19; C24 0.71 -3.76 3.85; H25 1.24 -4.25 3.01; H26 0.06 -4.52 4.32; H27 1.48 -3.46 4.59; C28 -3.63 0.61 2.74; H29 -4.71 0.74 2.98; H30 -3.10 0.55 3.71; H31 -3.29 1.51 2.22; N32 -3.42 -0.59 1.95; C33 -3.98 -1.76 2.62; H34 -3.74 -2.68 2.07; H35 -5.09 -1.69 2.70; H36 -3.58 -1.85 3.64; Ti(s) -0.30 0.03 -1.23; Al(s) -2.66 -0.75 0.24; Al(s) 2.14 0.86 -0.05; Al(s) -0.06 2.58 -0.05; Al(s) -0.57 -2.51 -0.04"}}, "notes": ["Whatever has over nine atoms other than H is in a wider cell than the rest. Each energy is taken against its own cell's clean slab.", "No barrier was sought between the gas and its adsorbed state."], "run_times": ["a search for a fragment's poses with the learned potential PET-MAD (148 atoms): 4,461 s on 16 vCPUs (Intel Xeon 6975P-C).", "a search for a step's saddles with the learned potential PET-MAD (148 atoms): 5,447 s on 16 vCPUs (AMD EPYC 9755).", "rev-vdW-DF2 search for a saddle and its ends in our DFT code, with the learned potential PET-MAD choosing the steps, 2 runs (148 atoms): 1,607 to 6,962 s each on 16 vCPUs (AMD EPYC 9755).", "rev-vdW-DF2 relaxation of a slab in our DFT code (112 atoms): 39 s on 16 vCPUs (AMD EPYC).", "rev-vdW-DF2 single point on a slab in our DFT code, with a search for lower electronic states, 3 runs (112 to 148 atoms): 21 to 444 s each on 16 vCPUs (AMD EPYC, AMD EPYC 9755).", "r²SCAN+rVV10 single point on a slab in our DFT code, with a search for lower electronic states, 2 runs (112 to 148 atoms): 121 to 234 s each on 16 vCPUs (AMD EPYC, AMD EPYC 9755).", "optB88-vdW single point on a slab in our DFT code, with a search for lower electronic states, 2 runs (112 to 148 atoms): 41 to 84 s each on 16 vCPUs (AMD EPYC, AMD EPYC 9755).", "RPBE single point on a slab in our DFT code, with a search for lower electronic states, 2 runs (112 to 148 atoms): 27 to 63 s each on 16 vCPUs (AMD EPYC, AMD EPYC 9755).", "searches for saddles and their ends with a learned potential, and not DFT (148 atoms): 14 s on one shared H100.", "rev-vdW-DF2 force constants of an adsorbate by finite differences in our DFT code, 6 runs (148 atoms): 1,640 to 2,068 s each on 16 vCPUs (AMD EPYC 9755)."]}